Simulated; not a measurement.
{"material": "amorphous SiO₂/largely crystalline HfO₂ with an oxide layer of 50% Ge and 50% Zr", "family": "dipole layers between amorphous silica and largely crystalline hafnia", "design": {"dopant": "Ge", "codopant": "Zr", "share": 50}, "added_cations_1e14_per_cm2": {"Ge": 3.63, "Zr": 3.63}, "method": "Learned potentials made this structure. NEP89 quenched the two films, and PET-MAD relaxed them, and then, with every mass set to 25 u, melted the middle of the stack at 5000 K, held it at 3200 K for 4.5 ps, cooled it to 1400 K in 9 ps and then to 100 K, and relaxed it. r²SCAN at 500 eV (PAW, Γ point, dipole correction) then relaxed it for up to 12 steps, towards 0.12 eV/Å. Atoms tagged 0 stayed where the potentials put them, and those tagged 2 moved as one body. The undoped stacks' and crystalline oxides' values were calculated beforehand in the DFT code, with the same PAW files. A threshold shift is the vacuum step of a blank, which is the same stack with a layer of HfO₂, less this stack's.", "check_against_measurements": "This method missed its check: for six elements, differences between mean shifts were 0.32 V off, where 0.25 was allowed and predicting no change gives 0.44. That supports a large change's direction, and not its size. The other quantities are unchecked. No measured shift was compared for Ge. No measured shift was compared for Zr.", "limits": "There is no silicon channel, gate metal or fixed charge, and the layer was put at the interface by hand. The potentials have no explicit long-range electrostatics. PET-MAD's energies favour large dipoles more than r²SCAN's do, so it probably exaggerates differences between layers. The slab's free faces can set its gap. The melt's height is fixed by an assumed volume for each oxide, which the added thickness mostly repeats.", "note": "This is one small glass. Its step scatters from glass to glass by 0.6 to 1.2 V, depending on the layer, so only the mean of many is a prediction. A state's shares are as the DFT code divides it among the atoms, and another division would give other shares.", "zero_of_the_shifts": "The blank only adds HfO₂ to HfO₂, which should shift nothing, yet its vacuum step lies 0.26 ± 0.05 V from that of the stack with no layer, for an unknown cause. So the zero of these shifts is unsure by about that much, and those from the blank were mostly more negative than the measured ones. This layer's mean shift is negative from the blank and positive from the stack with no layer, so the calculation doesn't show which way it moves a threshold.", "threshold_shift_of_all_cells_V": {"mean": -0.046, "standard_error": 0.062, "cells": 127, "mean_from_the_stack_with_no_layer": 0.218}, "r2SCAN": {"vacuum_step_hafnia_less_silica_eV": -1.855, "slab_gap_eV": 4.041, "highest_filled_state_shares": {"Si": 0.0, "O": 0.94, "Hf": 0.05, "Zr": 0.02, "Ge": 0.0}, "lowest_empty_state_shares": {"Si": 0.0, "O": 0.39, "Hf": 0.59, "Zr": 0.02, "Ge": 0.0}, "threshold_shift_V": -0.12, "largest_force_left_eV_per_angstrom": 0.09, "dopants": {"Ge": {"effective_coordination_number": 4.13, "oxygen_bond_angstrom": 1.768, "share_of_its_oxygens_on_Si": 0.47, "share_of_its_oxygens_on_Hf": 0.27}, "Zr": {"effective_coordination_number": 4.86, "oxygen_bond_angstrom": 2.076, "share_of_its_oxygens_on_Si": 0.24, "share_of_its_oxygens_on_Hf": 0.59}}, "Si_O_Si_bridges": 42, "oxygens_on_one_Si": 12, "O_O_bonds": 0}, "structure_from_the_learned_potentials": {"cell_angstrom": [10.5, 10.5, 29.0], "elements": "Si Si O O O Si O Si Si O O Si O O Si O O O O O O Si O O Si Si Si Si O O O Si O O O O Si O Si O O O O O Si O O O Si O O Si O Si O O Si O O O Si O Si O O O O O Si O Si O O O O Hf O Hf O Hf O O Hf O Hf Hf O O Hf O O O Hf O Hf O Hf O O O Hf O Hf O Hf Hf O Hf O O O O O O O O O O O O Hf O O O O Hf Hf O O Hf O O O Hf Hf Hf O Hf O O Hf O O O O Zr O Ge O Ge O O O O O Ge O Zr O O O Zr O O Zr O O Ge", "tags": "011011000100011110110110101111011001110111111100100100111010000011000100212111112222122221121212211111221112212111212121221212121222212221112211111111111111111111111111", "positions_angstrom": [[5.265, 9.789, 6.138], [7.679, 5.713, 9.257], [3.445, 7.196, 12.09], [4.364, 3.748, 6.543], [8.836, 5.214, 10.371], [4.366, 6.171, 12.9], [2.082, 4.79, 7.194], [4.171, 7.804, 8.152], [0.012, 1.104, 6.865], [2.688, 9.479, 11.618], [4.382, 6.175, 7.871], [0.307, 8.926, 5.874], [2.952, 1.602, 7.348], [1.126, 0.992, 11.72], [9.283, 9.044, 11.132], [7.524, 1.854, 17.962], [5.943, 6.436, 12.525], [5.263, 8.869, 7.516], [9.96, 2.819, 10.729], [9.227, 0.174, 10.933], [6.665, 4.502, 8.664], [3.845, 8.466, 11.211], [1.777, 2.927, 9.078], [0.81, 10.486, 5.977], [10.072, 1.426, 11.571], [8.231, 9.89, 6.111], [0.448, 8.969, 13.733], [6.569, 7.572, 11.496], [2.767, 7.125, 16.942], [3.736, 4.786, 12.306], [0.596, 0.721, 8.363], [7.908, 4.661, 15.197], [8.525, 5.958, 14.391], [3.448, 6.298, 5.502], [4.139, 8.991, 5.212], [7.96, 8.345, 11.808], [2.679, 0.592, 11.374], [5.764, 3.108, 11.07], [2.056, 1.378, 8.681], [0.62, 10.482, 14.359], [9.425, 8.321, 9.683], [9.386, 1.806, 12.978], [6.738, 6.777, 10.079], [4.171, 0.802, 12.056], [10.246, 4.342, 10.269], [2.908, 2.738, 11.466], [1.498, 8.148, 5.083], [10.365, 4.466, 8.67], [8.133, 1.924, 13.969], [6.758, 9.815, 5.452], [2.825, 8.132, 7.293], [5.451, 3.644, 9.522], [8.307, 6.558, 7.963], [2.994, 7.885, 5.686], [3.823, 8.058, 9.664], [2.901, 0.611, 9.758], [2.838, 4.288, 10.968], [8.932, 0.849, 6.502], [0.007, 8.808, 12.169], [9.318, 9.075, 5.185], [3.603, 5.219, 6.763], [0.397, 2.699, 6.755], [4.455, 2.186, 7.15], [5.073, 0.924, 6.313], [3.974, 4.417, 9.753], [1.271, 4.821, 10.865], [5.297, 2.321, 8.549], [10.45, 8.149, 7.292], [1.056, 3.74, 7.864], [5.439, 8.761, 11.488], [9.045, 8.014, 8.122], [8.076, 9.159, 7.544], [2.128, 5.576, 23.857], [4.4, 10.033, 14.548], [9.123, 5.576, 23.854], [9.118, 8.591, 18.227], [6.493, 5.292, 15.692], [3.95, 5.723, 19.82], [7.739, 7.51, 19.264], [7.414, 0.631, 19.837], [9.116, 2.766, 23.913], [2.122, 0.325, 23.863], [0.374, 1.617, 23.491], [0.378, 0.364, 21.908], [9.153, 3.416, 18.273], [9.13, 9.455, 22.394], [9.128, 0.327, 23.865], [0.374, 3.09, 22.105], [3.875, 6.865, 23.49], [9.131, 1.887, 19.934], [7.282, 4.216, 18.525], [5.625, 8.015, 23.917], [7.114, 5.74, 19.836], [5.621, 0.325, 23.85], [2.044, 8.436, 18.379], [7.383, 0.358, 21.907], [2.126, 4.203, 22.386], [9.175, 4.844, 20.058], [2.196, 4.437, 20.274], [2.1, 1.715, 19.735], [5.551, 3.118, 18.468], [5.724, 9.738, 20.259], [9.121, 4.201, 22.388], [7.361, 5.612, 21.908], [0.611, 5.691, 19.77], [3.919, 0.374, 19.755], [5.529, 6.105, 18.287], [5.618, 4.205, 22.39], [2.128, 2.768, 23.914], [0.497, 9.825, 18.235], [2.125, 8.018, 23.916], [0.184, 1.869, 17.882], [2.099, 9.722, 20.231], [2.256, 9.72, 16.5], [7.38, 8.336, 22.105], [5.68, 1.71, 19.922], [5.621, 5.573, 23.868], [9.138, 9.762, 20.145], [3.863, 0.356, 21.902], [0.569, 4.347, 18.26], [5.626, 9.447, 22.387], [5.618, 2.766, 23.914], [2.354, 6.945, 19.747], [3.876, 8.332, 22.097], [8.216, 7.554, 16.752], [3.87, 1.616, 23.484], [2.123, 2.956, 18.176], [3.872, 3.08, 22.089], [5.487, 4.351, 20.28], [7.375, 6.865, 23.492], [0.378, 8.336, 22.095], [0.38, 5.613, 21.903], [7.368, 3.086, 22.095], [0.312, 0.659, 19.787], [0.378, 6.869, 23.486], [2.127, 9.454, 22.388], [3.88, 5.609, 21.906], [5.795, 8.253, 18.582], [5.421, 7.091, 20.331], [9.748, 8.372, 14.618], [7.371, 1.619, 23.486], [9.13, 8.015, 23.917], [5.268, 3.143, 16.456], [7.212, 9.844, 18.182], [9.206, 10.083, 16.743], [0.658, 0.467, 16.277], [6.931, 8.534, 14.354], [7.771, 0.605, 16.734], [3.968, 9.223, 18.547], [6.149, 10.077, 14.377], [6.174, 0.419, 15.988], [3.729, 4.353, 18.133], [4.009, 1.597, 18.045], [7.638, 3.464, 14.095], [8.669, 1.499, 15.44], [4.543, 2.502, 12.25], [8.847, 4.123, 16.41], [4.808, 5.84, 16.421], [5.196, 7.852, 16.544], [2.216, 2.085, 16.239], [4.088, 6.387, 14.489], [4.22, 1.691, 15.747], [1.808, 8.184, 14.102], [0.135, 7.308, 18.627], [3.294, 8.354, 15.374], [4.518, 2.612, 13.983], [6.947, 0.871, 13.461], [8.292, 7.571, 15.029]]}, "structure_after_r2SCAN": {"cell_angstrom": [10.5, 10.5, 29.0], "elements": "Si Si O O O Si O Si Si O O Si O O Si O O O O O O Si O O Si Si Si Si O O O Si O O O O Si O Si O O O O O Si O O O Si O O Si O Si O O Si O O O Si O Si O O O O O Si O Si O O O O Hf O Hf O Hf O O Hf O Hf Hf O O Hf O O O Hf O Hf O Hf O O O Hf O Hf O Hf Hf O Hf O O O O O O O O O O O O Hf O O O O Hf Hf O O Hf O O O Hf Hf Hf O Hf O O Hf O O O O Zr O Ge O Ge O O O O O Ge O Zr O O O Zr O O Zr O O Ge", "tags": "011011000100011110110110101111011001110111111100100100111010000011000100212111112222122221121212211111221112212111212121221212121222212221112211111111111111111111111111", "positions_angstrom": [[5.265, 9.789, 6.138], [7.692, 5.696, 9.25], [3.494, 7.105, 12.062], [4.364, 3.748, 6.543], [8.833, 5.171, 10.369], [4.406, 6.08, 12.881], [2.082, 4.79, 7.194], [4.171, 7.804, 8.152], [0.012, 1.104, 6.865], [2.708, 9.414, 11.617], [4.382, 6.175, 7.871], [0.307, 8.926, 5.874], [2.952, 1.602, 7.348], [1.159, 0.935, 11.732], [9.31, 8.978, 11.145], [7.612, 1.643, 17.959], [5.983, 6.351, 12.519], [5.263, 8.869, 7.516], [9.972, 2.759, 10.716], [9.261, 0.107, 10.965], [6.665, 4.502, 8.664], [3.88, 8.412, 11.226], [1.783, 2.926, 9.079], [0.81, 10.486, 5.977], [10.11, 1.37, 11.572], [8.231, 9.89, 6.111], [0.525, 8.804, 13.725], [6.6, 7.508, 11.508], [2.851, 6.941, 16.911], [3.742, 4.703, 12.32], [0.596, 0.721, 8.363], [7.947, 4.484, 15.212], [8.565, 5.763, 14.384], [3.448, 6.298, 5.502], [4.139, 8.991, 5.212], [7.991, 8.275, 11.822], [2.702, 0.524, 11.352], [5.788, 3.072, 11.063], [2.056, 1.378, 8.681], [0.634, 10.311, 14.37], [9.433, 8.288, 9.682], [9.455, 1.746, 12.993], [6.753, 6.756, 10.074], [4.209, 0.729, 12.002], [10.244, 4.295, 10.272], [2.939, 2.667, 11.454], [1.498, 8.148, 5.083], [10.365, 4.466, 8.67], [8.195, 1.772, 13.976], [6.758, 9.815, 5.452], [2.825, 8.132, 7.293], [5.465, 3.634, 9.523], [8.307, 6.558, 7.963], [2.994, 7.885, 5.686], [3.864, 8.055, 9.67], [2.892, 0.572, 9.737], [2.841, 4.221, 10.973], [8.932, 0.849, 6.502], [0.029, 8.692, 12.176], [9.318, 9.075, 5.185], [3.603, 5.219, 6.763], [0.397, 2.699, 6.755], [4.455, 2.186, 7.15], [5.073, 0.924, 6.313], [3.982, 4.39, 9.766], [1.27, 4.753, 10.891], [5.297, 2.321, 8.549], [10.45, 8.149, 7.292], [1.056, 3.74, 7.864], [5.468, 8.694, 11.546], [9.045, 8.014, 8.122], [8.076, 9.159, 7.544], [2.2, 5.349, 23.842], [4.495, 9.857, 14.496], [9.196, 5.349, 23.839], [9.193, 8.376, 18.206], [6.537, 5.101, 15.727], [4.022, 5.503, 19.811], [7.809, 7.3, 19.24], [7.486, 0.416, 19.828], [9.189, 2.54, 23.898], [2.195, 0.098, 23.848], [0.447, 1.39, 23.476], [0.451, 0.137, 21.893], [9.222, 3.227, 18.257], [9.202, 9.228, 22.379], [9.201, 0.1, 23.85], [0.446, 2.863, 22.09], [3.948, 6.639, 23.475], [9.198, 1.671, 19.939], [7.348, 4.005, 18.524], [5.697, 7.789, 23.902], [7.181, 5.537, 19.821], [5.693, 0.098, 23.835], [2.117, 8.223, 18.367], [7.456, 0.132, 21.892], [2.199, 3.976, 22.371], [9.253, 4.631, 20.04], [2.268, 4.214, 20.256], [2.17, 1.49, 19.73], [5.627, 2.901, 18.454], [5.8, 9.516, 20.247], [9.193, 3.974, 22.373], [7.434, 5.385, 21.893], [0.686, 5.477, 19.75], [3.99, 0.165, 19.739], [5.593, 5.911, 18.282], [5.691, 3.979, 22.375], [2.2, 2.541, 23.899], [0.578, 9.617, 18.212], [2.198, 7.791, 23.901], [0.257, 1.672, 17.895], [2.158, 9.498, 20.219], [2.345, 9.549, 16.483], [7.452, 8.109, 22.09], [5.759, 1.492, 19.911], [5.693, 5.347, 23.853], [9.209, 9.542, 20.123], [3.936, 0.13, 21.887], [0.645, 4.15, 18.241], [5.698, 9.22, 22.372], [5.69, 2.539, 23.899], [2.433, 6.722, 19.712], [3.949, 8.105, 22.082], [8.312, 7.336, 16.74], [3.943, 1.39, 23.469], [2.193, 2.749, 18.181], [3.945, 2.853, 22.074], [5.552, 4.13, 20.259], [7.447, 6.638, 23.477], [0.451, 8.109, 22.08], [0.452, 5.386, 21.888], [7.44, 2.859, 22.08], [0.379, 0.442, 19.777], [0.451, 6.643, 23.471], [2.199, 9.227, 22.373], [3.952, 5.382, 21.891], [5.865, 8.05, 18.576], [5.497, 6.871, 20.332], [9.913, 8.093, 14.65], [7.443, 1.392, 23.471], [9.203, 7.789, 23.902], [5.337, 2.925, 16.448], [7.272, 9.639, 18.16], [9.274, 9.885, 16.74], [0.73, 0.28, 16.285], [7.068, 8.392, 14.368], [7.838, 0.405, 16.719], [4.033, 9.015, 18.551], [6.244, 9.911, 14.354], [6.241, 0.244, 15.968], [3.797, 4.151, 18.113], [4.073, 1.391, 18.044], [7.649, 3.288, 14.128], [8.727, 1.314, 15.438], [4.576, 2.424, 12.221], [8.906, 3.941, 16.409], [4.845, 5.682, 16.421], [5.264, 7.688, 16.541], [2.287, 1.896, 16.247], [4.155, 6.269, 14.476], [4.279, 1.513, 15.704], [1.925, 8.073, 14.048], [0.21, 7.101, 18.622], [3.38, 8.209, 15.357], [4.547, 2.471, 13.961], [7.044, 0.695, 13.441], [8.398, 7.382, 15.021]]}, "run_times": ["melt and quench of 2 cells with the learned potential PET-MAD, 64 runs (168 atoms): 2,109 to 6,136 s each on 4 vCPUs (AMD EPYC, Intel Xeon).", "r²SCAN relaxation, 128 runs (168 atoms): 109 to 1,569 s each on 16 vCPUs (AMD EPYC, Intel Xeon).", "HSE06 single point, 4 runs (168 atoms): 424 to 1,477 s each on 16 vCPUs (AMD EPYC, Intel Xeon)."]}